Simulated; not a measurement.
{"formula": "Y3MgO", "space_group": "Pm-3m", "property": "core-level shift in X-ray photoemission", "of": {"line": "Y 3d", "reference": "yttrium, in space group 194"}, "method": {"name": "r²SCAN without spin–orbit coupling, with a core electron lifted to the Fermi level on one atom in a supercell of 40 atoms, and the valence electrons relaxed (ΔSCF). Our own script subtracts the reference crystal's result", "program": "VASP 6.6.1", "known_error": "In our tests on 43 lines of metals it missed the measured shifts by 0.3 eV on average, and Pd's and Pt's in intermetallics were about 0.6 too high."}, "notes": ["A positive shift is a higher binding energy than the reference's. The initial-state part is from the level's depth in the ground state, and the screening part is positive where the hole is screened less well than in the reference. Satellites, vibrations and surfaces are left out.", "The level's depth is from the crystal's own cell, and the screening part from two runs of the supercell with the same settings, with the hole and without. There the hole's atom is a species of its own, and the others may have softer PAW files.", "The reference was calculated at its measured structure."], "values": {"binding_energy_from_the_fermi_level_eV": 155.9, "binding_energy_shift_eV": 0.1, "initial_state_part_eV": 0.11, "screening_part_eV": -0.01, "counted_from": "the Fermi level", "reference_counted_from": "the Fermi level"}, "structure": {"cell": {"a": 4.835}, "sites": [["Y", "3c", 0, 0.5, 0.5], ["Mg", "1a", 0, 0, 0], ["O", "1b", 0.5, 0.5, 0.5]], "relaxed_in": "r²SCAN", "starting_structure": "a calculated one from the Alexandria database"}, "ground_state": {"method": "r²SCAN", "program": "our DFT code", "energy_above_hull_meV_per_atom": 28, "magnetic_order": "none"}, "run_times": {"this_property": ["VASP, r²SCAN ground state with its core levels, 2 runs: 27 s (5 atoms, 864 k-points) and 54 s (2 atoms, 3,888 k-points) on 16 vCPUs (Intel Xeon).", "VASP, r²SCAN ΔSCF core-level binding energy from a ground state and a core-hole run, 2 runs: 9.4 min (36 atoms, 3×3×3 k-mesh) and 13 min (40 atoms, 32 k-points) on 16 vCPUs (AMD EPYC).", "Together these used 6.4 vCPU-hours.", "Its runs, timed or not, include those on its reference."]}}